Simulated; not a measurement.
{"formula": "Sc3ZrSn2", "space_group": "P-4m2", "property": "orbital make-up of the electronic states", "method": {"name": "r²SCAN, with Löwdin's projections of the states", "program": "our DFT code", "known_error": "In our tests on 61 crystals, our DFT code and VASP agreed within 0.05 eV on a centre and 1 point on a share nine times in ten, but another choice of orbitals often changes a share by 10 to 60% of itself, and typically moves a centre by 0.1 eV, or by 0.3 for an early metal's d and 0.7 for a metal's p."}, "notes": ["Our DFT code projects the states on free atoms' orbitals, made orthogonal by Löwdin's method, and our own script averages over energy, so counts and shares are approximate.", "A shell's centre is the mean energy of the middle 80% of its filled states, over all its element's atoms, and its marks are the means around their 10% and 90% points. Its count includes its share of the bonds, so a formally empty shell has one too.", "Energies are from the Fermi level, and states are counted down to −17 eV. A shell may have gaps between its marks, so its centre is a mean and needn't be a level. Weight in a distant band can pull a mark far out, and the centre too.", "Densities of states are of both spins, and are converged to about 5%, except beside narrow peaks and in dips. Those at the Fermi level are averaged over about 0.1 eV, so beside a steep edge they take in its tail.", "The rest of the states lies in shells that aren't named, such as most elements' outer s, or in no orbital, as between the atoms. Most metals' empty p shells aren't projected on, so their neighbours' counts and shares take in part of that weight.", "The d shell of Sc is wide enough to take in part of the neighbours' states, so its weight in the filled states and at the Fermi level can be too high.", "These states are calculated without spin–orbit coupling, which would split Sn 5p.", "The remaining notes are on the crystal's structure and ground state.", "r²SCAN can give a metal moments that are too large, or that the real one lacks, and can choose the wrong order."], "structure": {"cell": {"a": 4.257, "c": 7.885}, "sites": [["Sc", "1a", 0, 0, 0], ["Sc", "2g", 0, 0.5, 0.3379], ["Zr", "1b", 0.5, 0.5, 0], ["Sn", "2g", 0, 0.5, 0.7186]], "relaxed_in": "r²SCAN", "starting_structure": "a calculated one from the Alexandria database"}, "values": {"filled_shells": {"Sc 3d": {"electrons_per_atom": 1.8, "centre_eV": -1.42, "lower_mark_eV": -4.4, "upper_mark_eV": -0.4}, "Zr 4d": {"electrons_per_atom": 3.3, "centre_eV": -1.41, "lower_mark_eV": -3.9, "upper_mark_eV": -0.5}, "Sn 5s": {"electrons_per_atom": 1.4, "centre_eV": -7.62, "lower_mark_eV": -8.3, "upper_mark_eV": -5.6}, "Sn 5p": {"electrons_per_atom": 3.4, "centre_eV": -2.25, "lower_mark_eV": -3.7, "upper_mark_eV": -0.9}}, "states_at_the_fermi_level_per_eV_per_atom": 0.27, "mean_states_per_eV_per_atom_in_ranges_from_the_fermi_level": {"−1.5 to 0 eV": 0.78, "−0.3 to 0 eV": 0.29, "0 to 0.3 eV": 0.49, "0 to 1.5 eV": 0.89}, "shares_at_the_fermi_level_percent": {"Sc 3d": 61, "Sn 5p": 19, "Zr 4d": 13, "the rest": 7}, "states_at_the_fermi_level_per_eV_per_atom_of_its_element": {"Sc 3d": 0.32, "Zr 4d": 0.2, "Sn 5s": 0.002, "Sn 5p": 0.15}}, "ground_state": {"method": "r²SCAN", "program": "our DFT code", "energy_above_hull_meV_per_atom": 28, "magnetic_order": "antiferromagnetic"}, "notes_on_the_results": {"notes": ["Within 1.5 eV of the Fermi level the density of states, per eV and atom and averaged over about 0.1 eV, is highest (1.76) at −0.75 eV. It stays above half of that from −0.93 to −0.43 eV. Within 1.5 eV of the Fermi level it is lowest (0.25) at −0.05 eV."]}, "run_times": {"this_property": ["Our DFT code, r²SCAN single point with density of states (12 atoms, 200 k-points, 1,296-point k-mesh for the density of states, spin-polarised): 1.8 min on 16 vCPUs (AMD EPYC)."]}}